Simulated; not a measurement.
{"formula": "Fr2Na3Br5", "space_group": "C2/m", "property": "electric field gradients and quadrupole couplings", "method": {"name": "r²SCAN+rVV10", "program": "dft", "known_error": "In our tests on 74 crystals, 83 quadrupole couplings of various elements lay typically 10% from the measured ones, and within 25% four times in five, though small ones can be far off."}, "notes": ["The gradients are for atoms at rest. Vzz is the tensor's principal value of largest size. A coupling is the size of eQVzz/h, for the isotope's tabulated quadrupole moment Q (Stone, IAEA, INDC(NDS)-0833, 2021). A site's number counts its element's sites in the structure's order.", "We haven't compared a gradient at Fr with measurement, so the known error doesn't cover it.", "The values leave out spin–orbit coupling.", "The remaining notes are on the crystal's structure and ground state.", "Nearly all the compounds of Fr from which the hull is built are copies of like elements' compounds, so a missing competing phase is likelier than usual.", "The gap of a halide in r²SCAN+rVV10 is typically 25 to 35% too narrow, by our tests.", "With spin–orbit coupling a gap in r²SCAN+rVV10 is usually too narrow, so it needn't be nearer the real one than the gap without."], "caution": "Some of these results are doubtful; see the notes after them.", "values": {"sites": {"Fr": {"Vzz_1e21_V_per_m2": -7.9, "asymmetry": 0.03}, "Na1": {"Vzz_1e21_V_per_m2": -0.43, "asymmetry": 0.96, "isotope": "23Na", "quadrupole_coupling_size_MHz": 1.08, "highest_NQR_line_MHz": 0.617}, "Na2": {"Vzz_1e21_V_per_m2": -0.157, "asymmetry": 0.97, "isotope": "23Na", "quadrupole_coupling_size_MHz": 0.396, "highest_NQR_line_MHz": 0.227}, "Br1": {"Vzz_1e21_V_per_m2": 5.73, "asymmetry": 0.5, "Vzz_axis": "towards a neighbouring Na", "isotope": "79Br", "quadrupole_coupling_size_MHz": 42.8, "highest_NQR_line_MHz": 22.3}, "Br2": {"Vzz_1e21_V_per_m2": 0.93, "asymmetry": 0.22, "Vzz_axis": "at 73° to its shortest bond (to Na)", "isotope": "79Br", "quadrupole_coupling_size_MHz": 6.97, "highest_NQR_line_MHz": 3.51}, "Br3": {"Vzz_1e21_V_per_m2": 2.68, "asymmetry": 0.93, "Vzz_axis": "along b", "isotope": "79Br", "quadrupole_coupling_size_MHz": 20.0, "highest_NQR_line_MHz": 11.4}}}, "structure": {"cell": {"a": 16.142, "b": 4.633, "c": 11.408, "beta": 124.78}, "sites": [["Fr", "4i", 0.1761, 0, 0.7722], ["Na", "2a", 0, 0, 0], ["Na", "4i", 0.3835, 0, 0.6198], ["Br", "2d", 0, 0.5, 0.5], ["Br", "4i", 0.1879, 0, 0.3178], ["Br", "4i", 0.4286, 0, 0.0918]], "relaxed_in": "r²SCAN+rVV10", "starting_structure": "a guess, made by putting other elements into another crystal's structure, with its cell estimated from like compounds, by learned potentials and a fit to DFT's volumes"}, "ground_state": {"method": "r²SCAN+rVV10", "program": "dft", "energy_above_hull_meV_per_atom": 46, "magnetic_order": "none"}, "notes_on_the_results": {"notes": ["By Löwdin's projections, Br1's p orbital along the axis of Vzz holds 1.90 electrons, and the two across it 1.94 each on average; Br2's p orbital along the axis of Vzz holds 1.92 electrons, and the two across it 1.92 each on average; Br3's p orbital along the axis of Vzz holds 1.92 electrons, and the two across it 1.93 each on average. These counts move charge from anions to cations, so they compare only between sites with like neighbours, and to about 0.03 electron. In our tests an imbalance of under 0.2 electron followed the gradient poorly.", "Where the asymmetry is near 1, Vzz's sign and axis say little."]}, "run_times": {"this_property": ["r²SCAN+rVV10 single point with electric field gradients (10 atoms, 120 k-points): 18 s on 16 vCPUs (Intel Xeon).", "r²SCAN+rVV10 single point (10 atoms, 120 k-points): 20 s on 16 vCPUs (Intel Xeon).", "Together these used 10 vCPU-minutes."]}}